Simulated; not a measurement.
{"formula": "K4NdDy3Te8", "space_group": "R-3m", "property": "pair of antisites", "of": {"defect": "Dy and Nd on each other's sites", "charge": 0}, "method": {"name": "r²SCAN+rVV10 supercell, relaxed in a fixed cell", "program": "our DFT code", "known_error": "It wasn't checked against measurement; in our tests larger cells changed it by up to 0.52 eV, and may change it by more where the two atoms aren't neighbours or leave their sites."}, "notes": ["Two nearby atoms of unlike elements, from among Dy, K, Nd and Te, were exchanged in a supercell of 64 atoms that repeats every 13.2 Å, and all atoms were relaxed in the fixed cell.", "Only the neutral defect was calculated, though in a crystal with a gap a charged one may cost less.", "An element's sites are numbered in the order in which the structure lists them.", "The values leave out spin–orbit coupling.", "The remaining notes are on the crystal's structure and ground state.", "Nd and Dy are calculated as trivalent, with their 4f electrons held in the core, so those moments and levels are left out. Their PAW files are pslibrary's, regenerated with an added f projector that was set by agreement with VASP.", "The gap in r²SCAN+rVV10 is typically 20 to 30% too narrow, by our tests.", "With spin–orbit coupling a gap in r²SCAN+rVV10 is usually too narrow, so it needn't be nearer the real one than the gap without.", "The ground state's values with spin–orbit coupling are our DFT code's without it, plus the changes that VASP finds in r²SCAN, since our DFT code can't add it with our PAW files that hold 4f electrons in the core."], "caution": "The crystal's structure or ground state is in some doubt; see the notes after the results.", "values": {"energy_to_exchange_two_nearby_atoms_eV": -0.02}, "structure": {"cell": {"a": 8.97, "c": 24.311}, "sites": [["K", "3a", 0, 0, 0], ["K", "9e", 0.5, 0, 0], ["Nd", "3b", 0, 0, 0.5], ["Dy", "9d", 0.5, 0, 0.5], ["Te", "6c", 0, 0, 0.2368], ["Te", "18h", 0.1632, 0.8368, 0.0953]], "relaxed_in": "r²SCAN+rVV10", "starting_structure": "a calculated one from the Alexandria database"}, "ground_state": {"method": "r²SCAN+rVV10", "program": "our DFT code", "energy_above_hull_meV_per_atom": 2, "magnetic_order_without_4f_moments": "none"}, "notes_on_the_results": {"notes": ["The cheapest pair that stays exchanged is Dy–Nd (4.48 Å), whose exchange takes −0.02 eV. Since that is below zero, the crystal is lower with some atoms exchanged than in this order.", "The mean distance to the atoms that were nearest to each site goes from 3.10 to 3.17 Å with Nd on Dy's site (6 Te) and from 3.16 to 3.09 Å with Dy on Nd's site (6 Te).", "The crystal's gap in r²SCAN+rVV10 is 1.52 eV, and the swap leaves no level deep in it, and no free electrons or holes.", "A learned potential (PET-OMat) gave DFT its first guesses, and found no other low minimum by pushing the atoms around this pair, leaving aside any in which it goes back. Also relaxed: K2–Te2 (5.65 Å) from its first guess, 7.32 eV higher; K2–Te2 (5.65 Å) from a pushed guess, 7.40 eV higher; K2–Te2 (5.79 Å) from a pushed guess, 7.46 eV higher; K2–Te2 (5.72 Å), 7.73 eV higher; K2–Te2 (5.79 Å) from its first guess, 7.92 eV higher. Dy–Te1 (3.10 Å), Nd–Te2 (3.16 Å), K1–Te2 (3.44 Å), K2–Te1 (3.50 Å), K2–Te2 (3.50 Å) and K1–Te2 (7.27 Å) don't count, since on relaxing one of the two atoms goes back to its own site, or to another site of its element, or a like atom takes the site that it left. Further pairs were relaxed only with that potential, which puts K1–Nd (6.58 Å), Dy–K1 (4.81 Å), K2–Nd (4.81 Å) and 9 more higher, though it can misrank them, but can't rule out another K1–Te2 (7.27 Å), K2–Te1 (7.24 Å) and another K2–Te1 (7.24 Å).", "The remaining notes are on the crystal's structure and ground state.", "The ground state's band edges weren't searched for again with spin–orbit coupling, so its gap with that may be too wide."]}, "run_times": {"this_property": ["The learned potential PET-OMat, relaxations of a supercell with an antisite pair, 2 runs (64 atoms): 66 s (14 defect positions) and 1.9 min (11 defect positions) on 16 vCPUs (AMD EPYC).", "Our DFT code, r²SCAN+rVV10 relaxation in a fixed cell, 20 runs (64 atoms, 4 k-points): from 37 s (4 steps) to 7.7 min (spin-polarised, 8 steps) on 16 vCPUs, summing to 65 min.", "Our DFT code, r²SCAN+rVV10 single point, 30 runs (64 atoms): from 26 s (4 k-points, spin-polarised) to 10 min (2×2×2 k-mesh, spin-polarised) on 16 vCPUs, summing to 80 min.", "Our DFT code, r²SCAN+rVV10 single point, 2 runs (16 atoms): 17 s (16 k-points) and 28 s (32 k-points) on 4 vCPUs (Intel Xeon).", "Together these used 40 vCPU-hours.", "Its runs, timed or not, include those on the perfect crystal."]}}